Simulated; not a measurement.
{"formula": "MnFe2GaN", "space_group": "C2/m", "property": "orbital make-up of the electronic states", "method": {"name": "r²SCAN, with Löwdin's projections of the states", "program": "our DFT code", "known_error": "In our tests on 61 crystals, our DFT code and VASP agreed within 0.05 eV on a centre and 1 point on a share nine times in ten, but another choice of orbitals often changes a share by 10 to 60% of itself, and typically moves a centre by 0.1 eV, or by 0.3 for an early metal's d and 0.7 for a metal's p."}, "notes": ["Our DFT code projects the states on free atoms' orbitals, made orthogonal by Löwdin's method, and our own script averages over energy, so counts and shares are approximate.", "A shell's centre is the mean energy of the middle 80% of its filled states, over all its element's atoms, and its marks are the means around their 10% and 90% points. Its count includes its share of the bonds, so a formally empty shell has one too.", "What a shell has below the lowest energy that is counted, as in the 2s bands of N, O and F, is left out, so its count can be short.", "Energies are from the Fermi level, and states are counted down to −12 eV, or −17 for Ga 4s. A shell may have gaps between its marks, so its centre is a mean and needn't be a level. Weight in a distant band can pull a mark far out, and the centre too.", "Densities of states are of both spins, and are converged to about 5%, except beside narrow peaks and in dips. Those at the Fermi level are averaged over about 0.1 eV, so beside a steep edge they take in its tail.", "The rest of the states lies in shells that aren't named, such as most elements' outer s, or in no orbital, as between the atoms. Most metals' empty p shells aren't projected on, so their neighbours' counts and shares take in part of that weight.", "The remaining notes are on the crystal's structure and ground state.", "r²SCAN can give a metal moments that are too large, or that the real one lacks, and can choose the wrong order."], "caution": "The crystal's structure or ground state is in some doubt; see the notes after the results.", "values": {"filled_shells": {"Mn 3d": {"electrons_per_atom": 5.6, "centre_eV": -2.95, "lower_mark_eV": -6.0, "upper_mark_eV": -1.0}, "Fe 3d": {"electrons_per_atom": 6.6, "centre_eV": -3.03, "lower_mark_eV": -5.9, "upper_mark_eV": -0.9}, "Ga 4s": {"electrons_per_atom": 1.3, "centre_eV": -7.66, "lower_mark_eV": -9.4, "upper_mark_eV": -3.1}, "Ga 4p": {"electrons_per_atom": 2.7, "centre_eV": -3.69, "lower_mark_eV": -6.9, "upper_mark_eV": -1.1}, "N 2p": {"electrons_per_atom": 4.3, "centre_eV": -6.98, "lower_mark_eV": -8.8, "upper_mark_eV": -3.6}}, "states_at_the_fermi_level_per_eV_per_atom": 0.52, "mean_states_per_eV_per_atom_in_ranges_from_the_fermi_level": {"−1.5 to 0 eV": 0.6, "−0.3 to 0 eV": 0.48, "0 to 0.3 eV": 0.56, "0 to 1.5 eV": 0.77}, "shares_at_the_fermi_level_percent": {"Fe 3d": 68, "Mn 3d": 16, "Ga 4p": 6, "N 2p": 4, "Ga 4s": 1, "the rest": 5}, "states_at_the_fermi_level_per_eV_per_atom_of_its_element": {"Mn 3d": 0.41, "Fe 3d": 0.89, "Ga 4s": 0.023, "Ga 4p": 0.16, "N 2p": 0.11}}, "structure": {"cell": {"a": 5.549, "b": 5.353, "c": 3.884, "beta": 92.89}, "sites": [["Mn", "2a", 0, 0, 0], ["Fe", "4f", 0.25, 0.25, 0.5], ["Ga", "2b", 0, 0.5, 0], ["N", "2c", 0, 0, 0.5]], "relaxed_in": "r²SCAN", "starting_structure": "a calculated one from the Alexandria database"}, "ground_state": {"method": "r²SCAN", "program": "our DFT code", "energy_above_hull_meV_per_atom": 145, "magnetic_order": "antiferromagnetic", "kind_of_order_is_decided_in_this_method": false}, "notes_on_the_results": {"notes": ["Within 1.5 eV of the Fermi level the density of states, per eV and atom and averaged over about 0.1 eV, is highest (1.21) at +1.45 eV. Within 1.5 eV of the Fermi level it is lowest (0.35) at −0.50 eV.", "The remaining notes are on the crystal's structure and ground state.", "The crystal's relaxation began in space group P4/mmm with 5 atoms in the primitive cell, and didn't keep that symmetry.", "The magnetic order is undecided, since the lowest states are too close to rank with confidence."]}, "run_times": {"this_property": ["Our DFT code, r²SCAN single point with density of states (10 atoms, 648 k-points, 4,046-point k-mesh for the density of states, spin-polarised): 1.8 min on 16 vCPUs (AMD EPYC)."]}}